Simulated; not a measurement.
{"formula": "Sr4Ga3Si", "space_group": "Pmm2", "property": "relaxed structure and formation energy", "method": {"name": "r²SCAN", "program": "dft", "known_error": "On alloys and other crystals with few anions or none in our tests, it missed measured formation enthalpies by 0.05 eV per atom and volumes by 1.5% on average. Its competing phases and elements may have used any of our builds. Put on one zero, their energies agreed within 0.13 meV per atom in nine of ten, but about one magnetic run in fifty ended in another state."}, "notes": ["A learned potential took the relaxation's first steps, and DFT finished it. No distortion of lower symmetry was looked for, except any that an order of spins or orbitals brings, so the crystal may be unstable against one.", "The hull is built from a list of measured and predicted phases of these elements, in the same method. Most of those were relaxed by a learned potential and then loosely by DFT, which in a few left the potential's cell as it was.", "The states at the Fermi level are averaged over about 0.1 eV.", "A label such as Sr1 counts that element's sites, in the structure's order.", "The formation energy is relative to fcc Sr (ferromagnetic in r²SCAN, unlike the real metal; the moments lower that metal by about 8 meV per Sr atom), α-Ga and diamond Si.", "Our list of phases has no other structure of this formula, so none was compared."], "values": {"formation_energy_eV_per_atom": -0.501, "energy_above_hull_meV_per_atom": 24, "cohesive_energy_eV_per_atom": 3.05, "band_gap_eV": 0.0, "states_at_fermi_level_per_eV_per_atom": 0.71, "unenhanced_sommerfeld_coefficient_mJ_per_K2_per_mol_of_atoms": 1.68, "density_g_per_cm3": 4.02, "volume_Å3_per_atom": 30.34, "magnetic_order": "none", "dimensions_of_bonding": 3, "is_polar": true, "nearest_neighbours_Å": {"Ga–Ga": 2.56, "Ga–Si": 2.62, "Sr–Ga": 3.33, "Sr–Si": 3.33}, "neighbours": {"Sr1": "4 Si at 3.33 Å, 3 Ga (2 at 3.35 and 1 at 3.58 Å) and 6 Sr (2 at 3.92 and 4 at 4.10 Å)", "Sr2": "7 Ga (6 at 3.36 and 1 at 3.53 Å) and 6 Sr (2 at 4.03 and 4 at 4.14 Å)", "Sr3": "5 Ga (4 at 3.33 and 1 at 3.63 Å), 2 Si at 3.36 Å and 6 Sr (2 at 3.92 and 4 at 4.14 Å)", "Sr4": "6 Ga at 3.37 Å, 1 Si at 3.44 Å and 6 Sr (2 at 4.03 and 4 at 4.10 Å)", "Ga1 and Ga3": "2 Ga at 2.56 Å (115° apart) and 7 Sr at 3.36 to 3.63 Å", "Ga2": "2 Si at 2.62 Å (111° apart) and 7 Sr (4 at 3.33, 2 at 3.35 and 1 at 3.53 Å)", "Si": "2 Ga at 2.62 Å (111° apart) and 7 Sr (4 at 3.33, 2 at 3.36 and 1 at 3.44 Å)"}, "lowest_mixture_of_other_formulas": [{"formula": "SrGa2", "space_group": "P6/mmm", "share_of_atoms": 0.417, "formation_energy_eV_per_atom": -0.602, "structure_is_from": "the Materials Project"}, {"formula": "Sr2Si", "space_group": "Pnma", "share_of_atoms": 0.375, "formation_energy_eV_per_atom": -0.463, "structure_is_from": "the Materials Project"}, {"formula": "Sr8Ga7", "space_group": "P2_13", "share_of_atoms": 0.208, "formation_energy_eV_per_atom": -0.481, "structure_is_from": "the Materials Project"}], "energy_above_that_mixture_meV_per_atom": 24}, "structure": {"cell": {"a": 4.323, "b": 4.74, "c": 11.844}, "sites": [["Sr", "1a", 0, 0, 0], ["Sr", "1b", 0, 0.5, 0.4972], ["Sr", "1c", 0.5, 0, 0.2763], ["Sr", "1d", 0.5, 0.5, 0.7845], ["Ga", "1a", 0, 0, 0.698], ["Ga", "1b", 0, 0.5, 0.1995], ["Ga", "1c", 0.5, 0, 0.5828], ["Si", "1d", 0.5, 0.5, 0.0749]], "relaxed_in": "r²SCAN", "before_relaxation": {"source": "a calculated one from the Alexandria database", "space_group": "Pmm2", "cell": {"a": 4.288, "b": 4.765, "c": 12.001}, "sites": [["Sr", "1a", 0, 0, 0], ["Sr", "1b", 0, 0.5, 0.4959], ["Sr", "1c", 0.5, 0, 0.2765], ["Sr", "1d", 0.5, 0.5, 0.7863], ["Ga", "1a", 0, 0, 0.7041], ["Ga", "1b", 0, 0.5, 0.1987], ["Ga", "1c", 0.5, 0, 0.5759], ["Si", "1d", 0.5, 0.5, 0.0746]]}}, "notes_on_the_results": {"notes": ["The relaxed crystal is itself among the listed phases, one from Alexandria.", "The relaxation ended with a net 0.17 μB in its cell of 8 atoms, which counts as only a trace, so the final run had no spin."]}, "run_times": {"relaxation_and_ground_state": ["The learned potential PET-MAD, first guess at the structure, which DFT may not use (8 atoms): 9 s on 4 vCPUs (Intel Xeon).", "r²SCAN single point, 4 runs (8 atoms): from 15 s (128 k-points, light settings) to 41 s (378 k-points) on 4 vCPUs (Intel Xeon), summing to 2.1 min.", "r²SCAN relaxation (8 atoms, 168 k-points, spin-polarised, 5 steps): 44 s on 16 vCPUs (Intel Xeon).", "r²SCAN single point with band energies (8 atoms, 196 k-points, bands at 158 k-points): 9 s on 16 vCPUs (Intel Xeon).", "Together these used 23 vCPU-minutes."]}}